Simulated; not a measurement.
{"series": "I on Si's site in Si, at each charge, as a scatterer of heat", "what_changes": "the charge", "about": "These values are gathered from the members' own records, and the series may have further members that aren't given here. A pair of members is compared in the methods that have both. The methods disagree on it if two put it in opposite orders, each by more than any stated margin, and it's otherwise too close to tell if one is within that margin. Signs are counted likewise. A percentage is null where the mean size is within the margin. Agreement between methods doesn't show that they're right.", "quantities": [{"quantity": "the thermal resistivity that 1e20 defects per cm³ add at 300 K, in m K/kW", "methods_and_checks": ["Each value is from VASP's force constants in that method, our T-matrix for one defect, and phono3py's Boltzmann equation, with our own sum over the three lowest branches. HSE06 and PBEsol take part of their force constants from r²SCAN, so the three aren't independent. Scattering by free carriers is left out, and for dopants that give them the measured added resistivity is typically four times r²SCAN's. For other impurities r²SCAN's is typically off by a factor of 1.6, either way. Both missed our pass mark of 1.5. Defects nearly always lower the conductivity, so the tally of signs says little here."], "members": [{"member": "a charge of +2", "r²SCAN": 13.2, "HSE06": 12.9, "PBEsol": 15.3}, {"member": "a charge of +1", "note": "It's rough in every method, for a reason that its own record gives.", "r²SCAN": 13.1, "HSE06": 12.9, "PBEsol": 15.3}], "agreement": {"all methods": {"on_each_member's_sign": {"agree": 2, "disagree": 0}, "on_each_pair's_order": {"agree": 0, "disagree": 0, "too_close_to_tell": 1}}, "HSE06 against r²SCAN": {"on_each_member's_sign": {"agree": 2, "disagree": 0}, "on_each_pair's_order": {"agree": 0, "disagree": 0, "too_close_to_tell": 1}, "mean_difference": -0.25, "mean_absolute_difference_as_percent_of_the_mean_size": 1.9, "mean_absolute_difference_in_changes_between_members_as_percent_of_their_mean_size": 100.0}, "PBEsol against r²SCAN": {"on_each_member's_sign": {"agree": 2, "disagree": 0}, "on_each_pair's_order": {"agree": 0, "disagree": 0, "too_close_to_tell": 1}, "mean_difference": 2.15, "mean_absolute_difference_as_percent_of_the_mean_size": 16.3, "mean_absolute_difference_in_changes_between_members_as_percent_of_their_mean_size": 100.0}}}, {"quantity": "the fall in the conductivity, as a mean over directions, at 300 K with 1e20 defects per cm³, in per cent", "methods_and_checks": ["Each value is from VASP's force constants in that method, our T-matrix for one defect, and phono3py's Boltzmann equation, with our own sum over the three lowest branches. HSE06 and PBEsol take part of their force constants from r²SCAN, so the three aren't independent. Scattering by free carriers is left out, and for dopants that give them the measured added resistivity is typically four times r²SCAN's. For other impurities r²SCAN's is typically off by a factor of 1.6, either way. Both missed our pass mark of 1.5. Defects nearly always lower the conductivity, so the tally of signs says little here."], "members": [{"member": "a charge of +2", "r²SCAN": 67.8, "HSE06": 68.4, "PBEsol": 66.1}, {"member": "a charge of +1", "note": "It's rough in every method, for a reason that its own record gives.", "r²SCAN": 67.5, "HSE06": 68.4, "PBEsol": 66.1}], "agreement": {"margin": 1.0, "all methods": {"on_each_member's_sign": {"agree": 2, "disagree": 0}, "on_each_pair's_order": {"agree": 0, "disagree": 0, "too_close_to_tell": 1}}, "HSE06 against r²SCAN": {"on_each_member's_sign": {"agree": 2, "disagree": 0}, "on_each_pair's_order": {"agree": 0, "disagree": 0, "too_close_to_tell": 1}, "mean_difference": 0.75, "mean_absolute_difference_as_percent_of_the_mean_size": 1.1, "mean_absolute_difference_in_changes_between_members_as_percent_of_their_mean_size": null}, "PBEsol against r²SCAN": {"on_each_member's_sign": {"agree": 2, "disagree": 0}, "on_each_pair's_order": {"agree": 0, "disagree": 0, "too_close_to_tell": 1}, "mean_difference": -1.55, "mean_absolute_difference_as_percent_of_the_mean_size": 2.3, "mean_absolute_difference_in_changes_between_members_as_percent_of_their_mean_size": null}}}, {"quantity": "the guest's mean stiffness against being moved alone, as a change in per cent from that of the atom that it replaces", "methods_and_checks": ["Each value is from VASP's force constants in that method, our T-matrix for one defect, and phono3py's Boltzmann equation, with our own sum over the three lowest branches. HSE06 and PBEsol take part of their force constants from r²SCAN, so the three aren't independent. Scattering by free carriers is left out, and for dopants that give them the measured added resistivity is typically four times r²SCAN's. For other impurities r²SCAN's is typically off by a factor of 1.6, either way. Both missed our pass mark of 1.5."], "members": [{"member": "a charge of +2", "r²SCAN": -73.0, "HSE06": -73.0, "PBEsol": -72.0}, {"member": "a charge of +1", "note": "It's rough in every method, for a reason that its own record gives.", "r²SCAN": -74.0, "HSE06": -74.0, "PBEsol": -74.0}], "agreement": {"margin": 2.0, "all methods": {"on_each_member's_sign": {"agree": 2, "disagree": 0}, "on_each_pair's_order": {"agree": 0, "disagree": 0, "too_close_to_tell": 1}}, "HSE06 against r²SCAN": {"on_each_member's_sign": {"agree": 2, "disagree": 0}, "on_each_pair's_order": {"agree": 0, "disagree": 0, "too_close_to_tell": 1}, "mean_difference": 0.0, "mean_absolute_difference_as_percent_of_the_mean_size": 0.0, "mean_absolute_difference_in_changes_between_members_as_percent_of_their_mean_size": null}, "PBEsol against r²SCAN": {"on_each_member's_sign": {"agree": 2, "disagree": 0}, "on_each_pair's_order": {"agree": 0, "disagree": 0, "too_close_to_tell": 1}, "mean_difference": 0.5, "mean_absolute_difference_as_percent_of_the_mean_size": 0.7, "mean_absolute_difference_in_changes_between_members_as_percent_of_their_mean_size": null}}}]}